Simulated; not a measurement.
{"formula": "Cu(AsF6)2", "space_group": "P-1", "property": "Raman spectrum", "method": {"name": "harmonic modes at Γ, from force constants by displacements in r²SCAN+rVV10, and Raman tensors by perturbation theory in PBEsol, with Placzek's formula for a powder's areas at 532 nm and 300 K, off resonance", "program": "The DFT code, with our own scripts for the modes, their symmetries and their areas", "known_error": "In our tests on 11 magnets with a gap, ten of them with a U, half of 62 measured Raman lines were met within 1.2%, and nine in ten within 3.8%."}, "notes": ["Strongest means of largest area. Widths aren't calculated, and a narrow line may stand taller.", "At third order the DFT code takes a magnet only in a GGA without a U, whose gap is usually far too narrow, and the response may then be several times too large. So the lines' areas, the permittivity and any longitudinal frequency are unsettled, and nothing that rests on them counts as a value.", "Only a few kinds of bond are examined in naming a mode's motion, so it may also stretch others.", "Scattering by magnons is left out.", "The remaining notes are on the crystal's structure and ground state.", "Without a U, the gap in r²SCAN+rVV10 of a compound with moments on an open d shell can be several times too narrow.", "r²SCAN+rVV10 can choose the wrong magnetic order, or give one to a crystal that really has none."], "caution": "Some of these results are doubtful; see the notes after them.", "values": {"lines_allowed_by_symmetry": 21, "strongest_line_cm-1": null, "strongest_line_percent_of_area": null, "strongest_line_efficiency_1e-9_per_cm_per_sr": null, "total_efficiency_1e-9_per_cm_per_sr": null, "lines": [{"frequency_cm-1": 73, "symmetry": "Ag", "area_percent_of_strongest": null, "kinetic_energy_and_motion": "F 68%, As 32%; shifts AsF₆ groups"}, {"frequency_cm-1": 89, "symmetry": "Ag", "area_percent_of_strongest": null, "kinetic_energy_and_motion": "F 61%, As 39%; shifts AsF₆ groups"}, {"frequency_cm-1": 101, "symmetry": "Ag", "area_percent_of_strongest": null, "kinetic_energy_and_motion": "F 69%, As 31%; shifts AsF₆ groups"}, {"frequency_cm-1": 122, "symmetry": "Ag", "area_percent_of_strongest": null, "kinetic_energy_and_motion": "F 95%; turns AsF₆ groups"}, {"frequency_cm-1": 139, "symmetry": "Ag", "area_percent_of_strongest": null, "kinetic_energy_and_motion": "F 99%; turns AsF₆ groups"}, {"frequency_cm-1": 178, "symmetry": "Ag", "area_percent_of_strongest": null, "kinetic_energy_and_motion": "F 87%; turns AsF₆ groups"}, {"frequency_cm-1": 233, "symmetry": "Ag", "area_percent_of_strongest": null, "kinetic_energy_and_motion": "F 99%; bends AsF₆ groups"}, {"frequency_cm-1": 253, "symmetry": "Ag", "area_percent_of_strongest": null, "kinetic_energy_and_motion": "F 95%; bends AsF₆ groups"}, {"frequency_cm-1": 261, "symmetry": "Ag", "area_percent_of_strongest": null, "kinetic_energy_and_motion": "F 98%; bends AsF₆ groups"}, {"frequency_cm-1": 306, "symmetry": "Ag", "area_percent_of_strongest": null, "kinetic_energy_and_motion": "F 67%, As 33%; bends AsF₆ groups"}, {"frequency_cm-1": 363, "symmetry": "Ag", "area_percent_of_strongest": null, "kinetic_energy_and_motion": "F 96%; bends AsF₆ groups"}, {"frequency_cm-1": 364, "symmetry": "Ag", "area_percent_of_strongest": null, "kinetic_energy_and_motion": "F 98%; bends AsF₆ groups"}, {"frequency_cm-1": 366, "symmetry": "Ag", "area_percent_of_strongest": null, "kinetic_energy_and_motion": "F 81%, As 19%; bends AsF₆ groups"}, {"frequency_cm-1": 396, "symmetry": "Ag", "area_percent_of_strongest": null, "kinetic_energy_and_motion": "F 89%; bends AsF₆ groups"}, {"frequency_cm-1": 415, "symmetry": "Ag", "area_percent_of_strongest": null, "kinetic_energy_and_motion": "F 76%, As 24%; bends AsF₆ groups"}, {"frequency_cm-1": 425, "symmetry": "Ag", "area_percent_of_strongest": null, "kinetic_energy_and_motion": "F 98%"}, {"frequency_cm-1": 512, "symmetry": "Ag", "area_percent_of_strongest": null, "kinetic_energy_and_motion": "F 98%; stretches As–F antisymmetrically"}, {"frequency_cm-1": 655, "symmetry": "Ag", "area_percent_of_strongest": null, "kinetic_energy_and_motion": "F 94%; stretches As–F"}, {"frequency_cm-1": 729, "symmetry": "Ag", "area_percent_of_strongest": null, "kinetic_energy_and_motion": "F 76%, As 24%; stretches As–F antisymmetrically"}, {"frequency_cm-1": 739, "symmetry": "Ag", "area_percent_of_strongest": null, "kinetic_energy_and_motion": "F 79%, As 21%; stretches As–F antisymmetrically"}, {"frequency_cm-1": 772, "symmetry": "Ag", "area_percent_of_strongest": null, "kinetic_energy_and_motion": "F 78%, As 22%; stretches As–F antisymmetrically"}], "optical_modes_by_where_symmetry_allows_them": {"Raman": "21Ag", "infrared": "21Au"}, "mean_electronic_permittivity_in_PBEsol": null}, "structure": {"cell": {"a": 4.837, "b": 5.073, "c": 8.265, "alpha": 75.58, "beta": 88.39, "gamma": 64.06}, "sites": [["Cu", "1a", 0, 0, 0], ["As", "2i", 0.2326, 0.5075, 0.7368], ["F", "2i", 0.1552, 0.2781, 0.2749], ["F", "2i", 0.1993, 0.2597, 0.936], ["F", "2i", 0.2078, 0.2653, 0.6361], ["F", "2i", 0.2708, 0.7271, 0.8732], ["F", "2i", 0.2893, 0.7388, 0.5685], ["F", "2i", 0.3711, 0.7151, 0.2111]], "relaxed_in": "r²SCAN+rVV10", "starting_structure": "a guess, made by putting other elements into another crystal's structure, and relaxing or resizing it with learned potentials"}, "ground_state": {"method": "r²SCAN+rVV10", "program": "dft", "energy_above_hull_meV_per_atom": 0, "magnetic_order": "antiferromagnetic"}, "notes_on_the_results": {"notes": ["By the unsettled areas, the line of largest area, at 512 cm⁻¹ and of symmetry Ag, has an efficiency of 5403 × 10⁻⁹ per cm and steradian, and 40% of the area of all the lines. Together, they have 13671 × 10⁻⁹ per cm and steradian.", "In the vibration at 512 cm⁻¹, with the largest move of an atom taken as 0.1 Å, the first-order changes of length include −0.10 to +0.11 Å for As–F (1.68 to 1.86 Å long, and changing most at 1.75) and −0.08 to +0.09 Å for Cu–F (1.92 to 2.24 Å long, and changing most at 1.92).", "For the three strongest lines by the unsettled areas, the sites with at least 15% of the kinetic energy are: F2 (32%), F6 (31%) and F4 (27%) in the Ag line at 512 cm⁻¹; As (39%) and F3 (16%) in the Ag line at 89 cm⁻¹; F5 (24%), F2 (21%), F3 (18%) and F6 (15%) in the Ag line at 122 cm⁻¹. An element's sites are numbered in the structure's order.", "With a least direct gap of only 0.47 eV in PBEsol, the Raman strengths are rough, and in our test a gap of 1.2 eV gave ZnO the wrong strongest line. They grow fast as a gap narrows, so any error in the gap shows in them, and a laser of 2.33 eV that is near the real gap, or above it, gives other strengths, by resonance.", "A separate calculation of its harmonic spectrum, by frozen waves, found no imaginary mode at its own wavevectors."]}, "run_times": {"this_property": ["r²SCAN+rVV10 finite-difference Γ-point phonons with their ground state (30 atoms, 72 k-points, spin-polarised): 22 min on 16 vCPUs (AMD EPYC).", "PBEsol single point, 2 runs (30 atoms, spin-polarised): 10 s (36 k-points) and 32 s (112 k-points) on 16 vCPUs (Intel Xeon).", "PBEsol DFPT Raman tensors and χ⁽²⁾ with their ground state (30 atoms, 45 k-points, 96-point k-mesh for the field's response in a reduced basis, spin-polarised): 61 min on 32 vCPUs (Intel Xeon).", "PBEsol single point with band energies, 2 runs (30 atoms, 112 k-points, spin-polarised): 38 s (bands at 52 k-points) and 99 s (bands at 225 k-points) on 16 vCPUs (Intel Xeon).", "Together these used 39 vCPU-hours."]}}